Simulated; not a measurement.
{"formula": "Sr2CuIn", "space_group": "Amm2", "property": "plasma frequency and Fermi velocity", "method": {"name": "r²SCAN", "program": "The DFT code and BoltzTraP2 26.3.1", "known_error": "In our tests on 28 metals, its plasma frequencies missed the measured ones by 13% in the median and were mostly too high, most of all in the magnets Fe and FeSn, at 1.7 and 2.6 times the measured."}, "notes": ["BoltzTraP2 interpolated the bands from 1808 irreducible k-points. The sums over the Fermi surface are at 300 K, without spin–orbit coupling. The plasma frequency is Drude's, unscreened. All electrons are taken to have one mean free path λ, which isn't calculated. Correlations that make electrons heavier are left out."], "values": {"plasma_frequency_eV": 3.74, "rms_fermi_velocity_1e5_m_per_s": 4.78, "resistivity_times_mean_free_path_1e-16_ohm_m2": 18.3, "lowest_plasma_frequency_eV": 2.06, "highest_plasma_frequency_eV": 5.13, "resistivity_times_mean_free_path_along_best_axis_1e-16_ohm_m2": 10.9, "resistivity_times_mean_free_path_along_worst_axis_1e-16_ohm_m2": 50.4}, "structure": {"cell": {"a": 4.616, "b": 4.99, "c": 11.385}, "sites": [["Sr", "2a", 0, 0, 0], ["Sr", "2b", 0.5, 0, 0.2894], ["Cu", "2a", 0, 0, 0.7005], ["In", "2b", 0.5, 0, 0.5925]], "relaxed_in": "r²SCAN", "starting_structure": "a calculated one from the Alexandria database"}, "ground_state": {"method": "r²SCAN", "program": "dft", "energy_above_hull_meV_per_atom": 91, "magnetic_order": "none"}, "notes_on_the_results": {"notes": ["The plasma frequency is 5.13 eV along a, 3.38 along b and 2.06 along c, with a root mean square of 3.74. On their own k-mesh, these sums have 0.77 states per eV and atom at the Fermi level.", "The resistivity times λ is 10.9 × 10⁻¹⁶ Ω m² along a, 19.0 along b and 50.4 along c, with a harmonic mean of 18.3."]}, "run_times": {"this_property": ["r²SCAN single point with band energies, 5 runs (4 atoms, 320 k-points): from 18 s (bands at 106 k-points) to 38 s (bands at 320 k-points) on 4 vCPUs (AMD EPYC), summing to 2.4 min.", "r²SCAN single point with band energies, 2 runs (4 atoms, 320 k-points): 13 s (bands at 656 k-points) and 23 s (bands at 1,808 k-points) on 16 vCPUs (AMD EPYC).", "BoltzTraP2, band interpolation and Boltzmann transport, 4 runs (4 atoms, 4 bands): from 5 s (268 irreducible k-points) to 22 s (1,808 irreducible k-points) on 4 vCPUs (AMD EPYC), summing to 40 s.", "Together these used 22 vCPU-minutes."]}}